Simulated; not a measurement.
{"formula": "Ti2Ni9As", "space_group": "P4/mmm", "property": "orbital make-up of the electronic states", "method": {"name": "r²SCAN, with Löwdin's projections of the states", "program": "our DFT code", "known_error": "In our tests on 61 crystals, our DFT code and VASP agreed within 0.05 eV on a centre and 1 point on a share nine times in ten, but another choice of orbitals often changes a share by 10 to 60% of itself, and typically moves a centre by 0.1 eV, or by 0.3 for an early metal's d and 0.7 for a metal's p."}, "notes": ["Our DFT code projects the states on free atoms' orbitals, made orthogonal by Löwdin's method, and our own script averages over energy, so counts and shares are approximate.", "A shell's centre is the mean energy of the middle 80% of its filled states, over all its element's atoms, and its marks are the means around their 10% and 90% points. Its count includes its share of the bonds, so a formally empty shell has one too.", "Energies are from the Fermi level, and states are counted down to −12 eV, or −17 for Ti 3d, As 4s and As 4p. A shell may have gaps between its marks, so its centre is a mean and needn't be a level. Weight in a distant band can pull a mark far out, and the centre too.", "Densities of states are of both spins, and are converged to about 5%, except beside narrow peaks and in dips. Those at the Fermi level are averaged over about 0.1 eV, so beside a steep edge they take in its tail.", "The rest of the states lies in shells that aren't named, such as most elements' outer s, or in no orbital, as between the atoms. Most metals' empty p shells aren't projected on, so their neighbours' counts and shares take in part of that weight."], "values": {"filled_shells": {"Ti 3d": {"electrons_per_atom": 2.9, "centre_eV": -3.05, "lower_mark_eV": -4.8, "upper_mark_eV": -1.2}, "Ni 3d": {"electrons_per_atom": 8.9, "centre_eV": -2.31, "lower_mark_eV": -4.1, "upper_mark_eV": -0.9}, "As 4s": {"electrons_per_atom": 1.7, "centre_eV": -12.78, "lower_mark_eV": -14.1, "upper_mark_eV": -5.5}, "As 4p": {"electrons_per_atom": 3.8, "centre_eV": -5.79, "lower_mark_eV": -7.8, "upper_mark_eV": -2.1}}, "states_at_the_fermi_level_per_eV_per_atom": 0.35, "mean_states_per_eV_per_atom_in_ranges_from_the_fermi_level": {"−1.5 to 0 eV": 1.27, "−0.3 to 0 eV": 0.24, "0 to 0.3 eV": 0.57, "0 to 1.5 eV": 0.88}, "shares_at_the_fermi_level_percent": {"Ni 3d": 70, "As 4p": 15, "Ti 3d": 9, "the rest": 6}, "states_at_the_fermi_level_per_eV_per_atom_of_its_element": {"Ti 3d": 0.2, "Ni 3d": 0.33, "As 4s": 0.013, "As 4p": 0.62}}, "structure": {"cell": {"a": 3.562, "c": 10.706}, "sites": [["Ti", "2g", 0, 0, 0.3339], ["Ni", "1c", 0.5, 0.5, 0], ["Ni", "2e", 0, 0.5, 0.5], ["Ni", "2h", 0.5, 0.5, 0.3321], ["Ni", "4i", 0, 0.5, 0.1663], ["As", "1a", 0, 0, 0]], "relaxed_in": "r²SCAN", "starting_structure": "a calculated one from the Alexandria database"}, "ground_state": {"method": "r²SCAN", "program": "our DFT code", "energy_above_hull_meV_per_atom": 26, "magnetic_order": "none"}, "notes_on_the_results": {"notes": ["Within 1.5 eV of the Fermi level the density of states, per eV and atom and averaged over about 0.1 eV, is highest (3.19) at the lower end of that range. Within 1.5 eV of the Fermi level it is lowest (0.22) at −0.15 eV."]}, "run_times": {"this_property": ["Our DFT code, r²SCAN single point with density of states (12 atoms, 400 k-points, 1,944-point k-mesh for the density of states): 28 s on 16 vCPUs (AMD EPYC)."]}}